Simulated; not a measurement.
{"material": "amorphous Si₀.₉Sn₀.₁O₂ on monolayer MoSe₂", "family": "amorphous insulators on monolayer channels", "design": {"channel": "MoSe2", "host": "Si", "guest": "Sn", "share": 0.1, "nitrogen": 0}, "what": "one periodic stack of amorphous Si₀.₉Sn₀.₁O₂ and monolayer MoSe₂, with two interfaces", "formula": "Mo12Sn5H8O96Se24Si41", "method": "A stack is periodic, with one perfect trigonal prismatic sheet of 12 formula units between the two faces of a film of the insulator. The film was melted and quenched alone by the learned potential PET-MAD, with every mass set to 25 u, and four hydrogens on each face, which extra anions balance (two H₂O in an oxide). Restraints kept it within 21 Å, the anions apart, and each hydrogen on an anion near its face. That potential, with D3's dispersion, laid the sheet on the film and set the stack's height. Then r²SCAN+rVV10 relaxed its atoms for up to about eight steps at Γ, and r²SCAN at one other k-point lined up the sheet and the film's middle by the potentials at their atoms. The insulator's edges are medians over 6 cells of the glass alone, which PET-MAD quenched and r²SCAN relaxed. They are from PBE0 with 1/ε∞ of exact exchange, in one snapshot of PET-MAD's zero-point and 300 K vibrations. The sheet is cut from the 2H crystal, as r²SCAN+rVV10 relaxes that. Its edges are the free sheet's in HSE06, each moved as spin–orbit coupling moves r²SCAN's. The code is our DFT code, but for the crystal, the spin–orbit shifts and the glass's ε∞, which are VASP's.", "check_against_measurements": {"summary": "This method failed its check, against 20 barriers for holes by photoemission on MoS₂ and WS₂ of one or more layers. A change of insulator was 1.31 eV off (root mean square), where 0.5 was allowed and predicting no change gives 1.28. The values were 1.0 eV off, and the worst, one each of TiO₂ and ZnO, 2.5 eV. Three changes of channel on silica were 0.95 eV off, against 0.57. Six conduction edges by internal photoemission were from 0.4 eV too low to 1.4 eV too high. These figures are from before hydrogen was tethered to the anions in the melt. The channel's gap, which the barrier for electrons subtracts, is unchecked, as are the density, the permittivity and the bonds.", "properties": {}}, "caveats": ["The barriers rest on the dipoles of the film's faces, which the potential and the assumed amount of hydrogen set, and the standard errors leave that out. The potential feels no long-range field, and nothing keeps a film unpolarised. So a stack's barriers are for the film's middle, between faces whose own can differ by 2 eV. An insulator that is grown on a sheet may meet it quite differently, and its screening of the sheet's gap isn't included.", "A stack has a gap if r²SCAN gives it over 0.3 eV at its one k-point. The others are averaged in, and the mean is unsound if they are the majority.", "By our own rule, a cell is partly crystallised if its cations' strongest Bragg peak is over half a perfect crystal's. Glassy ones have 0.15 to 0.4 of it, and some lie between.", "The hybrid's gaps of these glasses can miss those of real films by about 2 eV either way. Silica's is 9.9 eV against a measured 8.9 (Afanas'ev and Stesmans, 2000).", "The quick quench leaves defects in some films, such as molecules of water, or silicon with under four anions."], "this_stack": {"electron_barrier_ev": 3.879, "hole_barrier_ev": 3.843, "r2scan_gap_at_one_k_point_ev": 1.103}, "mean_of_all_stacks": {"electron_barrier_ev": null, "hole_barrier_ev": null, "percent_with_a_gap": 43.75}, "partly_crystallised": false, "strongest_bragg_peak_of_the_cations": 0.199, "closest_pair_across_without_hydrogen": {"atoms": "Se–O", "angstrom": 2.92}, "hydrogens_on_no_anion": 0, "oxygens_with_two_or_more_hydrogens": 2, "silicons_with_under_four_anions": 0, "quench_ps": 13.8, "structure_from_learned_potential": {"lattice_angstrom": [[11.46, 0.0, 0.0], [-5.73, 9.924, 0.0], [0.0, 0.0, 30.122]], "sites_fractional": [["Mo", 0.161, 0.6507, 0.0541], ["Se", 0.8267, 0.3182, 0.9996], ["Se", 0.8282, 0.3196, 0.1088], ["Mo", 0.3284, 0.9845, 0.0543], ["Se", 0.9951, 0.6512, 0.9989], ["Se", 0.9948, 0.6512, 0.109], ["Mo", 0.1619, 0.1503, 0.0537], ["Se", 0.8283, 0.8175, 0.9992], ["Se", 0.8283, 0.8161, 0.1091], ["Mo", 0.3269, 0.4825, 0.0534], ["Se", 0.9929, 0.1495, 0.9993], ["Se", 0.9952, 0.1508, 0.1087], ["Mo", 0.4928, 0.8164, 0.0548], ["Se", 0.1602, 0.484, 0.9986], ["Se", 0.1598, 0.4827, 0.1082], ["Mo", 0.4953, 0.3174, 0.0535], ["Se", 0.1624, 0.984, 0.999], ["Se", 0.1615, 0.9844, 0.1088], ["Mo", 0.6623, 0.6498, 0.0538], ["Se", 0.3279, 0.3165, 0.9984], ["Se", 0.3287, 0.3172, 0.108], ["Mo", 0.8273, 0.9825, 0.0546], ["Se", 0.4944, 0.6512, 0.9992], ["Se", 0.495, 0.6488, 0.108], ["Mo", 0.661, 0.1512, 0.0546], ["Se", 0.3282, 0.8177, 0.9994], ["Se", 0.3261, 0.8168, 0.1095], ["Mo", 0.8277, 0.4851, 0.054], ["Se", 0.4958, 0.15, 0.9989], ["Se", 0.4945, 0.1519, 0.1092], ["Mo", 0.9952, 0.8177, 0.054], ["Se", 0.6618, 0.4841, 0.9984], ["Se", 0.6608, 0.4836, 0.1089], ["Mo", 0.9934, 0.3173, 0.0537], ["Se", 0.6592, 0.9818, 0.0009], ["Se", 0.6606, 0.9836, 0.1095], ["O", 0.4903, 0.199, 0.6145], ["Sn", 0.7572, 0.016, 0.5051], ["O", 0.8815, 0.3141, 0.6077], ["O", 0.1939, 0.6638, 0.4225], ["Si", 0.1504, 0.5355, 0.3091], ["O", 0.0586, 0.7743, 0.353], ["O", 0.7982, 0.6642, 0.3375], ["O", 0.6852, 0.2907, 0.5544], ["Si", 0.0872, 0.2806, 0.6838], ["O", 0.3139, 0.7076, 0.8934], ["O", 0.3224, 0.8515, 0.3623], ["O", 0.0767, 0.4195, 0.6689], ["O", 0.4386, 0.7145, 0.4054], ["O", 0.7239, 0.082, 0.5615], ["O", 0.9963, 0.3759, 0.8016], ["O", 0.6806, 0.6328, 0.5349], ["Si", 0.6644, 0.7089, 0.4917], ["Si", 0.7426, 0.2122, 0.4232], ["O", 0.2003, 0.7142, 0.6908], ["Si", 0.1883, 0.1937, 0.6068], ["O", 0.6399, 0.4579, 0.5989], ["Sn", 0.9757, 0.3131, 0.2519], ["O", 0.0114, 0.3969, 0.3226], ["O", 0.0663, 0.9601, 0.4469], ["Sn", 0.8997, 0.1768, 0.7837], ["Si", 0.0024, 0.6125, 0.248], ["O", 0.7974, 0.4281, 0.338], ["O", 0.1524, 0.0016, 0.7757], ["O", 0.2223, 0.0202, 0.3749], ["O", 0.9274, 0.0133, 0.5063], ["O", 0.9061, 0.286, 0.5228], ["O", 0.647, 0.3368, 0.7433], ["Si", 0.0661, 0.743, 0.8209], ["O", 0.3246, 0.99, 0.6642], ["O", 0.2862, 0.2696, 0.4744], ["Si", 0.3086, 0.4776, 0.2309], ["O", 0.7434, 0.1349, 0.9206], ["O", 0.6288, 0.8226, 0.5071], ["Si", 0.0964, 0.027, 0.3981], ["Sn", 0.1873, 0.8817, 0.5305], ["O", 0.0692, 0.7682, 0.2277], ["O", 0.8748, 0.352, 0.4424], ["O", 0.8566, 0.6917, 0.6027], ["Si", 0.222, 0.7512, 0.7438], ["Si", 0.7757, 0.7022, 0.7268], ["O", 0.1988, 0.4697, 0.2686], ["Si", 0.7462, 0.2018, 0.8723], ["O", 0.5734, 0.3805, 0.8203], ["Si", 0.2035, 0.3043, 0.4386], ["O", 0.195, 0.2148, 0.5542], ["Si", 0.7589, 0.5256, 0.3105], ["O", 0.0802, 0.7084, 0.7689], ["Si", 0.4489, 0.1419, 0.6648], ["Si", 0.9303, 0.4121, 0.6498], ["O", 0.9974, 0.2036, 0.7242], ["O", 0.4282, 0.6623, 0.6624], ["O", 0.231, 0.9332, 0.2932], ["O", 0.5109, 0.4936, 0.6826], ["O", 0.5487, 0.6036, 0.4582], ["O", 0.0698, 0.5291, 0.4943], ["Si", 0.9346, 0.4526, 0.8302], ["O", 0.3214, 0.2612, 0.2801], ["O", 0.8268, 0.6354, 0.6894], ["O", 0.2149, 0.8704, 0.8346], ["O", 0.3953, 0.231, 0.6926], ["Si", 0.9844, 0.3727, 0.4789], ["O", 0.966, 0.8064, 0.8228], ["Si", 0.6995, 0.2441, 0.7199], ["O", 0.3241, 0.5937, 0.1976], ["O", 0.4106, 0.2412, 0.8862], ["O", 0.6003, 0.1902, 0.8648], ["O", 0.1524, 0.0468, 0.2324], ["O", 0.1742, 0.05, 0.6163], ["O", 0.7957, 0.2108, 0.3711], ["O", 0.1094, 0.6378, 0.2881], ["O", 0.5977, 0.442, 0.3004], ["O", 0.7476, 0.0863, 0.4479], ["Sn", 0.2631, 0.5819, 0.696], ["O", 0.7002, 0.5873, 0.7647], ["O", 0.3266, 0.6039, 0.4814], ["Si", 0.1087, 0.9036, 0.2588], ["O", 0.4017, 0.1219, 0.8086], ["O", 0.7843, 0.1219, 0.8375], ["O", 0.991, 0.4804, 0.2216], ["O", 0.6692, 0.7387, 0.7029], ["O", 0.967, 0.5623, 0.6385], ["Si", 0.7006, 0.6153, 0.5865], ["Si", 0.2759, 0.982, 0.7937], ["O", 0.9521, 0.0397, 0.8011], ["O", 0.1357, 0.1837, 0.4017], ["Si", 0.6877, 0.4475, 0.7819], ["O", 0.7414, 0.1595, 0.7509], ["O", 0.8069, 0.7785, 0.4648], ["O", 0.0742, 0.2016, 0.6379], ["O", 0.4498, 0.508, 0.2523], ["Si", 0.9399, 0.8063, 0.3379], ["O", 0.3151, 0.4467, 0.4161], ["O", 0.2795, 0.6478, 0.7578], ["Si", 0.3088, 0.7161, 0.3846], ["O", 0.4606, 0.3087, 0.5399], ["Si", 0.2152, 0.8963, 0.3465], ["O", 0.8011, 0.2413, 0.2828], ["O", 0.0006, 0.8274, 0.5208], ["O", 0.2111, 0.8483, 0.5919], ["Si", 0.5608, 0.6471, 0.6656], ["Si", 0.1917, 0.9247, 0.6334], ["O", 0.0445, 0.1873, 0.2647], ["O", 0.6229, 0.6731, 0.6165], ["O", 0.5264, 0.3314, 0.2233], ["O", 0.5751, 0.1442, 0.6881], ["O", 0.2345, 0.3224, 0.2107], ["O", 0.8576, 0.363, 0.8738], ["O", 0.9735, 0.8656, 0.2871], ["O", 0.6053, 0.2092, 0.4242], ["O", 0.8278, 0.3481, 0.6896], ["Si", 0.1854, 0.1977, 0.2484], ["Si", 0.3092, 0.2147, 0.5204], ["Si", 0.3779, 0.3536, 0.6752], ["Si", 0.4114, 0.5918, 0.4401], ["O", 0.3283, 0.3232, 0.6243], ["O", 0.0554, 0.8234, 0.6594], ["Si", 0.5663, 0.311, 0.5758], ["O", 0.9587, 0.9313, 0.3688], ["O", 0.8307, 0.4771, 0.8008], ["O", 0.2622, 0.6025, 0.3455], ["O", 0.0858, 0.3221, 0.4615], ["O", 0.0366, 0.6082, 0.8484], ["O", 0.2524, 0.373, 0.6986], ["O", 0.2938, 0.0689, 0.5156], ["Si", 0.9277, 0.6789, 0.6475], ["Si", 0.4748, 0.3822, 0.2655], ["O", 0.8444, 0.1787, 0.2005], ["O", 0.2614, 0.7873, 0.5], ["Si", 0.7961, 0.2448, 0.5625], ["Si", 0.2123, 0.647, 0.4757], ["O", 0.897, 0.8428, 0.7447], ["Si", 0.9495, 0.8964, 0.4847], ["Si", 0.8395, 0.314, 0.3316], ["O", 0.8518, 0.5695, 0.2655], ["Si", 0.9898, 0.9279, 0.7867], ["O", 0.3211, 0.9095, 0.7559], ["Si", 0.4981, 0.2342, 0.8447], ["H", 0.4663, 0.2895, 0.1987], ["H", 0.7625, 0.1177, 0.2163], ["H", 0.8735, 0.1272, 0.1824], ["H", 0.3941, 0.6249, 0.1752], ["H", 0.3608, 0.2861, 0.8801], ["H", 0.7692, 0.0677, 0.9166], ["H", 0.2337, 0.6374, 0.8796], ["H", 0.3201, 0.7881, 0.881]]}, "structure_after_r2scan": {"lattice_angstrom": [[11.46, 0.0, 0.0], [-5.73, 9.924, 0.0], [0.0, 0.0, 30.122]], "sites_fractional": [["Mo", 0.1282, 0.6495, 0.0533], ["Se", 0.7939, 0.3179, 0.998], ["Se", 0.795, 0.3178, 0.1084], ["Mo", 0.2949, 0.9829, 0.0537], ["Se", 0.9619, 0.6502, 0.9981], ["Se", 0.9618, 0.6503, 0.1085], ["Mo", 0.1301, 0.1496, 0.0531], ["Se", 0.7952, 0.8164, 0.9979], ["Se", 0.795, 0.8157, 0.1085], ["Mo", 0.2933, 0.4817, 0.0527], ["Se", 0.9614, 0.1491, 0.9983], ["Se", 0.962, 0.1499, 0.107], ["Mo", 0.4599, 0.816, 0.0539], ["Se", 0.1272, 0.483, 0.9975], ["Se", 0.1268, 0.4818, 0.1081], ["Mo", 0.4623, 0.317, 0.0528], ["Se", 0.1294, 0.9829, 0.998], ["Se", 0.1286, 0.9833, 0.1087], ["Mo", 0.6291, 0.6496, 0.053], ["Se", 0.2951, 0.316, 0.9974], ["Se", 0.2963, 0.3168, 0.1079], ["Mo", 0.7931, 0.9812, 0.0533], ["Se", 0.4612, 0.6502, 0.9981], ["Se", 0.4617, 0.6483, 0.1074], ["Mo", 0.6287, 0.1502, 0.0534], ["Se", 0.2946, 0.8169, 0.9984], ["Se", 0.2933, 0.8156, 0.1091], ["Mo", 0.7948, 0.4839, 0.0534], ["Se", 0.4619, 0.149, 0.998], ["Se", 0.462, 0.1509, 0.1084], ["Mo", 0.9622, 0.8172, 0.0533], ["Se", 0.6289, 0.4834, 0.9976], ["Se", 0.628, 0.4832, 0.1084], ["Mo", 0.9606, 0.3175, 0.0528], ["Se", 0.625, 0.9806, 0.999], ["Se", 0.6279, 0.9832, 0.1088], ["O", 0.5037, 0.2042, 0.6134], ["Sn", 0.7706, 0.0194, 0.5015], ["O", 0.892, 0.3101, 0.6071], ["O", 0.2081, 0.6735, 0.4244], ["Si", 0.1361, 0.5278, 0.313], ["O", 0.0556, 0.7717, 0.3567], ["O", 0.7927, 0.6621, 0.3427], ["O", 0.7027, 0.2989, 0.5551], ["Si", 0.0987, 0.2833, 0.6803], ["O", 0.2658, 0.6517, 0.9084], ["O", 0.3224, 0.8498, 0.3612], ["O", 0.0888, 0.4227, 0.666], ["O", 0.4471, 0.7158, 0.4018], ["O", 0.7367, 0.0847, 0.5578], ["O", 0.0135, 0.3806, 0.7991], ["O", 0.688, 0.6416, 0.5334], ["Si", 0.6764, 0.7141, 0.4884], ["Si", 0.7745, 0.1995, 0.4297], ["O", 0.2122, 0.7158, 0.6886], ["Si", 0.202, 0.1962, 0.6038], ["O", 0.649, 0.464, 0.5969], ["Sn", 0.9621, 0.3049, 0.2553], ["O", 0.9993, 0.3919, 0.3288], ["O", 0.0758, 0.9756, 0.4506], ["Sn", 0.9155, 0.1821, 0.7814], ["Si", 0.9891, 0.6057, 0.2516], ["O", 0.7839, 0.4237, 0.3423], ["O", 0.1684, 0.0035, 0.7731], ["O", 0.2225, 0.0174, 0.3772], ["O", 0.9249, 0.9917, 0.5165], ["O", 0.9238, 0.2953, 0.5225], ["O", 0.66, 0.3418, 0.7412], ["Si", 0.0812, 0.7467, 0.8189], ["O", 0.3367, 0.9943, 0.663], ["O", 0.309, 0.2709, 0.4709], ["Si", 0.2917, 0.4691, 0.234], ["O", 0.7559, 0.1393, 0.9196], ["O", 0.6357, 0.8273, 0.4996], ["Si", 0.0996, 0.0304, 0.4003], ["Sn", 0.2053, 0.884, 0.5296], ["O", 0.0568, 0.7612, 0.231], ["O", 0.907, 0.3541, 0.4392], ["O", 0.8683, 0.6958, 0.6001], ["Si", 0.2358, 0.7526, 0.7417], ["Si", 0.7897, 0.7046, 0.725], ["O", 0.1813, 0.4609, 0.2718], ["Si", 0.7644, 0.2045, 0.8706], ["O", 0.5894, 0.3833, 0.819], ["Si", 0.2215, 0.3084, 0.438], ["O", 0.2109, 0.2172, 0.551], ["Si", 0.7483, 0.5233, 0.3147], ["O", 0.0944, 0.7101, 0.767], ["Si", 0.4619, 0.1461, 0.6635], ["Si", 0.9409, 0.4135, 0.6477], ["O", 0.0085, 0.2067, 0.721], ["O", 0.4415, 0.6674, 0.6613], ["O", 0.2224, 0.9276, 0.295], ["O", 0.523, 0.4968, 0.6802], ["O", 0.5647, 0.6075, 0.454], ["O", 0.0905, 0.5352, 0.4953], ["Si", 0.9508, 0.4559, 0.8281], ["O", 0.3101, 0.2561, 0.2838], ["O", 0.8376, 0.6371, 0.6868], ["O", 0.2295, 0.8733, 0.8325], ["O", 0.407, 0.2347, 0.6911], ["Si", 0.0084, 0.3789, 0.4793], ["O", 0.9812, 0.8103, 0.8205], ["Si", 0.7129, 0.2487, 0.7184], ["O", 0.3035, 0.5814, 0.1999], ["O", 0.4302, 0.2397, 0.8852], ["O", 0.6193, 0.1917, 0.8607], ["O", 0.1394, 0.041, 0.2362], ["O", 0.1867, 0.0521, 0.6139], ["O", 0.7749, 0.2029, 0.3743], ["O", 0.0947, 0.6301, 0.2921], ["O", 0.5868, 0.4433, 0.3043], ["O", 0.8355, 0.0982, 0.4432], ["Sn", 0.2747, 0.5835, 0.6933], ["O", 0.7172, 0.5918, 0.7636], ["O", 0.3459, 0.6083, 0.4793], ["Si", 0.0976, 0.8971, 0.2617], ["O", 0.4175, 0.125, 0.8063], ["O", 0.8076, 0.1256, 0.8368], ["O", 0.9763, 0.4728, 0.2257], ["O", 0.6815, 0.7405, 0.7024], ["O", 0.9762, 0.5631, 0.6356], ["Si", 0.7116, 0.6216, 0.5846], ["Si", 0.2918, 0.9843, 0.7917], ["O", 0.97, 0.0452, 0.797], ["O", 0.1448, 0.1891, 0.4012], ["Si", 0.7029, 0.451, 0.7804], ["O", 0.7549, 0.1661, 0.7506], ["O", 0.8221, 0.7796, 0.4639], ["O", 0.0877, 0.2052, 0.6346], ["O", 0.4333, 0.5017, 0.2555], ["Si", 0.9356, 0.8033, 0.3427], ["O", 0.3295, 0.4493, 0.4138], ["O", 0.2932, 0.6485, 0.7551], ["Si", 0.314, 0.7174, 0.3841], ["O", 0.476, 0.3105, 0.5379], ["Si", 0.2116, 0.8927, 0.3482], ["O", 0.7912, 0.2411, 0.2866], ["O", 0.0173, 0.8182, 0.5184], ["O", 0.2253, 0.8505, 0.5911], ["Si", 0.5738, 0.6515, 0.6645], ["Si", 0.2043, 0.9277, 0.632], ["O", 0.034, 0.1835, 0.2709], ["O", 0.6374, 0.6807, 0.6156], ["O", 0.5174, 0.3303, 0.2277], ["O", 0.5884, 0.1481, 0.6868], ["O", 0.2173, 0.3133, 0.2145], ["O", 0.8751, 0.3659, 0.8717], ["O", 0.9655, 0.8591, 0.2915], ["O", 0.6434, 0.1581, 0.4565], ["O", 0.8421, 0.3521, 0.6886], ["Si", 0.1719, 0.1911, 0.2529], ["Si", 0.326, 0.2164, 0.5179], ["Si", 0.39, 0.3566, 0.6727], ["Si", 0.4264, 0.5956, 0.4368], ["O", 0.3417, 0.3252, 0.6219], ["O", 0.0668, 0.8249, 0.6574], ["Si", 0.581, 0.316, 0.5746], ["O", 0.9595, 0.9311, 0.373], ["O", 0.846, 0.4784, 0.7986], ["O", 0.2547, 0.5974, 0.347], ["O", 0.1153, 0.3313, 0.4661], ["O", 0.0504, 0.6118, 0.8467], ["O", 0.2638, 0.3766, 0.6955], ["O", 0.3093, 0.0697, 0.5142], ["Si", 0.9387, 0.681, 0.6448], ["Si", 0.4628, 0.3795, 0.2695], ["O", 0.859, 0.1771, 0.2012], ["O", 0.2868, 0.792, 0.5024], ["Si", 0.8092, 0.247, 0.5606], ["Si", 0.2325, 0.653, 0.4767], ["O", 0.9133, 0.8448, 0.742], ["Si", 0.9597, 0.8943, 0.4877], ["Si", 0.8277, 0.3107, 0.336], ["O", 0.8395, 0.5654, 0.2695], ["Si", 0.0059, 0.931, 0.7839], ["O", 0.3361, 0.9105, 0.754], ["Si", 0.5151, 0.2357, 0.8427], ["H", 0.4555, 0.2782, 0.2046], ["H", 0.7639, 0.1475, 0.1975], ["H", 0.8974, 0.1691, 0.1727], ["H", 0.3767, 0.6192, 0.1786], ["H", 0.3793, 0.2849, 0.8818], ["H", 0.7897, 0.0775, 0.9184], ["H", 0.1867, 0.6367, 0.8921], ["H", 0.3377, 0.7296, 0.8941]]}, "definitions": "The barrier for holes is the channel's valence edge less the insulator's, and that for electrons is the insulator's conduction edge less the channel's. By our own rule, the glass's valence edge passes over one filled level for every 20 anions, which in oxides usually puts it 0.2 to 0.7 eV under the highest, and with nitrogen can put it further. Its conduction edge passes over up to as many empty levels that are spread over fewer than ten atoms.", "notes_on_the_results": {"why_null": "Most of this design's stacks have no gap, so charge can cross their interfaces and pin the line-up. The mean barriers are left null, as are those of each stack with no gap."}, "run_times": ["r²SCAN and HSE06 on the channel in our DFT code, 2 runs (3 to 12 atoms): 10 to 58 s each on 16 vCPUs (AMD EPYC).", "melt, quench and vibrations of the glass with PET-MAD, 6 runs (117 atoms): 1,488 to 1,783 s each on 4 vCPUs (Intel Xeon).", "r²SCAN relaxation of the glass in our DFT code, 6 runs (117 atoms): 205 to 580 s each on 16 vCPUs (AMD EPYC, Intel Xeon).", "levels of the glass in our DFT code, once with HSE06 and twice with dielectric-dependent PBE0, 6 runs (117 atoms): 222 to 464 s each on 16 vCPUs (AMD EPYC).", "melt and quench of the film with PET-MAD, 16 runs (150 atoms): 1,483 to 2,950 s each on 4 vCPUs (AMD EPYC, Intel Xeon).", "relaxation of the sheet on the film with PET-MAD and D3, 16 runs (186 atoms): 388 to 868 s each on 4 vCPUs (AMD EPYC, Intel Xeon).", "r²SCAN+rVV10 relaxation of the stack in our DFT code, 16 runs (186 atoms): 90 to 1,015 s each on 16 vCPUs (AMD EPYC, Intel Xeon)."]}